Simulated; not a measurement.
{"formula": "Rb2AuI8", "space_group": "C2/m", "property": "orbital make-up of the electronic states", "method": {"name": "r²SCAN+rVV10, with Löwdin's projections of the states", "program": "our DFT code", "known_error": "In our tests on 61 crystals, our DFT code and VASP agreed within 0.05 eV on a centre and 1 point on a share nine times in ten, but another choice of orbitals often changes a share by 10 to 60% of itself, and typically moves a centre by 0.1 eV, or by 0.3 for an early metal's d and 0.7 for a metal's p."}, "notes": ["Our DFT code projects the states on free atoms' orbitals, made orthogonal by Löwdin's method, and our own script averages over energy, so counts and shares are approximate.", "A shell's centre is the mean energy of the middle 80% of its filled states, over all its element's atoms, and its marks are the means around their 10% and 90% points. Its count includes its share of the bonds, so a formally empty shell has one too.", "Energies are from the Fermi level, and states are counted down to −12 eV, or −17 for Rb 4p and I 5p. A shell may have gaps between its marks, so its centre is a mean and needn't be a level. Weight in a distant band can pull a mark far out, and the centre too.", "Densities of states are of both spins, and are converged to about 5%, except beside narrow peaks and in dips. Those at the Fermi level are averaged over about 0.1 eV, so beside a steep edge they take in its tail.", "The empty d shell of Rb isn't projected on, though those of Ca, Sr and Ba are. So the other atoms' figures take in part of that weight, and can read up to about a fifth higher than they would beside one of those three.", "The rest of the states lies in shells that aren't named, such as most elements' outer s, or in no orbital, as between the atoms. Most metals' empty p shells aren't projected on, so their neighbours' counts and shares take in part of that weight.", "These states are calculated without spin–orbit coupling, which would split Au 5d, I 5p and Rb 4p."], "caution": "The crystal's structure or ground state is in some doubt; see the notes after the results.", "structure": {"cell": {"a": 18.934, "b": 7.006, "c": 7.453, "beta": 101.16}, "sites": [["Rb", "4i", 0.2752, 0, 0.2387], ["Au", "2a", 0, 0, 0], ["I", "4i", 0.0787, 0, 0.3338], ["I", "4i", 0.1197, 0, 0.8578], ["I", "4i", 0.2921, 0, 0.7455], ["I", "4i", 0.4421, 0, 0.5911]], "relaxed_in": "r²SCAN+rVV10", "starting_structure": "a calculated one from the Alexandria database"}, "values": {"filled_shells": {"Rb 4p": {"electrons_per_atom": 6.0, "centre_eV": -10.38, "lower_mark_eV": -10.4, "upper_mark_eV": -10.3}, "Au 5d": {"electrons_per_atom": 9.4, "centre_eV": -4.29, "lower_mark_eV": -5.4, "upper_mark_eV": -2.5}, "I 5p": {"electrons_per_atom": 5.2, "centre_eV": -1.87, "lower_mark_eV": -4.2, "upper_mark_eV": -0.6}}, "states_at_the_fermi_level_per_eV_per_atom": 0.15, "mean_states_per_eV_per_atom_in_ranges_from_the_fermi_level": {"−1.5 to 0 eV": 1.18, "−0.3 to 0 eV": 0.46, "0 to 0.3 eV": 0.12, "0 to 1.5 eV": 0.18}, "shares_at_the_fermi_level_percent": {"I 5p": 96, "Au 5d": 2, "the rest": 2}, "states_at_the_fermi_level_per_eV_per_atom_of_its_element": {"Au 5d": 0.026, "I 5p": 0.19}}, "ground_state": {"method": "r²SCAN+rVV10", "program": "our DFT code", "energy_above_hull_meV_per_atom": 86, "magnetic_order": "none"}, "notes_on_the_results": {"notes": ["Within 1.5 eV of the Fermi level the density of states, per eV and atom and averaged over about 0.1 eV, is highest (1.66) at −0.90 eV. It stays above half of that from −2.18 to −0.33 eV, which reaches beyond those 1.5 eV. Within 1.5 eV of the Fermi level it is lowest (0.002) at the upper end of that range.", "The remaining notes are on the crystal's structure and ground state.", "In our runs, under 1% of the halogen-rich crystals that began from a measured structure were metals without moments. So the real crystal may distort, split its valences or take moments, and have a gap, though HSE06 seldom opened one in such a metal's own structure."]}, "run_times": {"this_property": ["Our DFT code, r²SCAN+rVV10 single point with density of states (11 atoms, 180 k-points, 900-point k-mesh for the density of states): 1.9 min on 16 vCPUs (Intel Xeon)."]}}